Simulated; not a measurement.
{"formula": "Sr3SF3", "space_group": "R-3", "property": "phonon spectrum", "method": {"name": "harmonic phonons by finite displacements in r²SCAN", "program": "The DFT code for the forces and phonopy 4.13 for the interpolation, with our own scripts for the force constants and sums", "known_error": "In our tests of r²SCAN on insulators without moments, the highest optical frequency at Γ, without any longitudinal shift, was typically 1.3% from the measured one (91 crystals) and the entropy at 298 K 1.2% (62), with nine in ten within about 6 and 4%, but one soft polar mode was 30% too low."}, "notes": ["The force constants are from frozen waves at 4 distinct wavevectors, on a superlattice that is at least 14 Å across.", "The LO–TO splitting is from Born charges and ε∞ found by perturbation theory with r²SCAN.", "The optical frequencies at Γ are without the shift of the longitudinal modes.", "The sums over the modes are given whether or not the crystal survives to each temperature, and leave out anharmonicity and thermal expansion.", "An instability between the calculated wavevectors could be missed, as could a weak one to a uniform strain.", "The Debye temperature is that of a Debye spectrum with the same mean frequency, and can lie far from the usual one, which rests on the sound waves.", "The dispersion's lines are in the reciprocal axes of the conventional cell, and run from Γ up to the wave that doubles the primitive cell. A point with * is interpolated, which is least sure for the lowest branches, and can make a real mode imaginary. At ζ = 0 the longitudinal modes have their shift for that direction.", "Wavevectors q are in the reciprocal axes of the conventional cell.", "The remaining notes are on the crystal's structure and ground state.", "The gap in r²SCAN is typically 20 to 30% too narrow, by our tests."], "values": {"has_imaginary_modes": false, "highest_frequency_cm-1": 343, "optical_frequencies_at_gamma_cm-1": [86, 86, 108, 108, 110, 110, 117, 120, 136, 149, 149, 149, 151, 151, 168, 178, 187, 194, 194, 194, 194, 199, 199, 212, 215, 215, 215, 223, 223, 233, 233, 238, 259, 272, 272, 274, 274, 284, 284], "highest_longitudinal_frequency_at_gamma_cm-1": 339, "frequencies_at_zone_boundary_cm-1": {"q = (0, 0, 3/2)": [65, 65, 65, 65, 101, 108, 109, 109, 109, 109, 115, 132, 145, 145, 145, 151, 151, 156, 168, 171, 191, 191, 193, 193, 198, 198, 211, 211, 220, 233, 233, 236, 236, 248, 248, 266, 270, 277, 277, 280, 280, 343], "q = (1/2, 0, 1/2)": [67, 68, 72, 81, 84, 91, 98, 106, 109, 114, 118, 121, 127, 132, 151, 154, 164, 176, 178, 182, 183, 192, 196, 198, 200, 203, 212, 214, 218, 220, 221, 236, 238, 242, 247, 262, 270, 276, 285, 287, 288, 301], "q = (0, 1/2, 1)": [72, 74, 81, 84, 88, 95, 100, 102, 104, 108, 112, 122, 132, 142, 150, 151, 161, 167, 169, 178, 180, 183, 189, 192, 204, 210, 212, 215, 216, 223, 228, 232, 239, 242, 247, 261, 271, 280, 284, 288, 289, 305]}, "dispersion_cm-1": {"(ζ, 0, 0)": {"ζ = 0": [0, 0, 0, 86, 86, 107, 107, 110, 110, 117, 120, 136, 149, 149, 151, 151, 151, 169, 178, 187, 194, 194, 194, 198, 199, 212, 214, 215, 215, 223, 223, 233, 233, 238, 259, 270, 272, 272, 274, 284, 284, 303], "ζ = 3/4*": [55, 57, 82, 85, 93, 95, 97, 102, 107, 116, 117, 121, 140, 141, 150, 151, 155, 169, 170, 176, 185, 187, 193, 194, 199, 203, 209, 213, 222, 227, 230, 235, 241, 243, 250, 262, 275, 277, 281, 282, 285, 320], "ζ = 3/2": [72, 74, 81, 84, 88, 95, 100, 102, 104, 108, 112, 122, 132, 142, 150, 151, 161, 167, 169, 178, 180, 183, 189, 192, 204, 210, 212, 215, 216, 223, 228, 232, 239, 242, 247, 261, 271, 280, 284, 288, 289, 305]}, "(ζ, ζ, 0)": {"ζ = 0": [0, 0, 0, 86, 86, 107, 107, 110, 110, 117, 120, 136, 149, 149, 151, 151, 151, 169, 178, 187, 194, 194, 194, 198, 199, 212, 214, 215, 215, 223, 223, 233, 233, 238, 259, 270, 272, 272, 274, 284, 284, 303], "ζ = 1/3*": [69, 74, 76, 82, 85, 90, 95, 104, 107, 110, 112, 125, 138, 144, 148, 152, 157, 170, 175, 180, 181, 186, 188, 195, 204, 206, 209, 214, 218, 222, 229, 237, 240, 241, 251, 256, 270, 280, 282, 287, 292, 299], "ζ = 1/2": [72, 74, 81, 84, 88, 95, 100, 102, 104, 108, 112, 122, 132, 142, 150, 151, 161, 167, 169, 178, 180, 183, 189, 192, 204, 210, 212, 215, 216, 223, 228, 232, 239, 242, 247, 261, 271, 280, 284, 288, 289, 305]}, "(0, 0, ζ)": {"ζ = 0": [0, 0, 0, 86, 86, 107, 107, 110, 110, 118, 120, 136, 149, 149, 149, 151, 151, 169, 178, 187, 194, 194, 194, 194, 199, 199, 212, 215, 215, 223, 223, 232, 233, 233, 259, 262, 272, 274, 274, 284, 284, 339], "ζ = 3/4*": [35, 35, 59, 82, 82, 105, 105, 108, 112, 112, 125, 134, 147, 147, 152, 152, 153, 166, 167, 178, 192, 192, 194, 194, 200, 200, 211, 211, 214, 228, 228, 235, 235, 241, 254, 265, 271, 276, 276, 281, 281, 341], "ζ = 3/2": [65, 65, 65, 65, 101, 108, 109, 109, 109, 109, 115, 132, 145, 145, 145, 151, 151, 156, 168, 171, 191, 191, 193, 193, 198, 198, 211, 211, 220, 233, 233, 236, 236, 248, 248, 266, 270, 277, 277, 280, 280, 343]}}, "density_of_states": {"bin_width_cm-1": 20, "percent_of_modes": [0, 1, 2, 4, 9, 11, 4, 8, 8, 10, 11, 10, 6, 7, 7, 2, 0, 0]}, "mean_frequency_cm-1": 180, "mean_frequency_by_element_cm-1": {"Sr": 127, "S": 211, "F": 223}, "debye_temperature_of_the_mean_frequency_K": 346, "widest_gap_cm-1": 0, "zero_point_energy_meV_per_atom": 33.6, "vibrational_free_energy_meV_per_atom": {"50 K": 33, "100 K": 30, "200 K": 13, "298 K": -15, "600 K": -142, "1000 K": -371}, "vibrational_entropy_J_per_K_mol_atoms": {"50 K": 2.6, "100 K": 9.7, "200 K": 22.5, "298 K": 31.5, "600 K": 48.3, "1000 K": 60.9}, "isochoric_heat_capacity_J_per_K_mol_atoms": {"50 K": 6.0, "100 K": 14.7, "200 K": 21.4, "298 K": 23.2, "600 K": 24.5, "1000 K": 24.8}, "isochoric_specific_heat_at_298_K_J_per_g_K": 0.462, "mean_on_site_force_constant_N_per_m": {"Sr": 96, "S": 89, "F": 59}, "rms_displacement_along_one_axis_at_298_K_Å": {"Sr": 0.093, "S": 0.093, "F": 0.112}, "rms_displacement_along_one_axis_at_0_K_Å": {"Sr": 0.042, "S": 0.053, "F": 0.066}, "rms_displacement_by_axis_at_298_K_Å": {"Sr": {"c": 0.092, "perpendicular to c": 0.094}, "S": {"c": 0.091, "perpendicular to c": 0.094}, "F": {"c": 0.105, "perpendicular to c": 0.115}}}, "structure": {"cell": {"a": 7.192, "c": 20.649}, "sites": [["Sr", "18f", -0.0002, 0.3307, 0.4142], ["S", "6c", 0, 0, 0.1666], ["F", "18f", -0.0006, 0.3344, 0.6268]], "relaxed_in": "r²SCAN", "starting_structure": "a calculated one from the Alexandria database"}, "ground_state": {"method": "r²SCAN", "program": "dft", "energy_above_hull_meV_per_atom": 60, "magnetic_order": "none"}, "notes_on_the_results": {"notes": ["The zone's boundary is listed only where a wave doubles the cell. The softest mode there has 84% of its kinetic energy on Sr and 16% on F, and moves the atoms mostly perpendicular to c.", "The spectrum has no gap wider than 6 cm⁻¹."]}, "run_times": {"this_property": ["r²SCAN single point (14 atoms, 128 k-points): 23 s on 4 vCPUs (Intel Xeon).", "r²SCAN single point, 63 runs: from 8 s (14 atoms, 128 k-points) to 59 s (28 atoms, 64 k-points) on 16 vCPUs, summing to 29 min.", "r²SCAN DFPT permittivity and Born charges with their ground state (14 atoms, 98 k-points, further k-points of its own for the field's response): 30 s on 16 vCPUs (AMD EPYC).", "phonopy, phonon spectrum and thermal properties from given force constants (14 atoms): 11 s on 4 vCPUs (Intel Xeon).", "phonopy, phonon density of states from given force constants (14 atoms): 5 s on 4 vCPUs (Intel Xeon).", "phonopy, phonon dispersion from given force constants (14 atoms): 1 s on 4 vCPUs (Intel Xeon).", "Together these used 7.9 vCPU-hours."]}}